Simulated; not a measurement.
{"formula": "Ba2Si3O8", "space_group": "P2_1", "property": "spontaneous polarisation and its reversal", "method": {"name": "r²SCAN, by the Berry phase along a path from a relaxed non-polar structure, at 0 K", "program": "The DFT code, with our own scripts for that structure, the path, the branch and the barrier", "known_error": "In our tests on 22 ferroelectric phases, the polarisation at 0 K was typically 28% from the one measured at finite temperature and usually too high, by half or more in all five with barriers under 5 meV per atom. At worst it was 6.6 times the measured one in SrBi₂Ta₂O₉ and 3.5 times in Sn₂P₂S₆, or 1.9 and 2.3 times other published values, which we took up only after seeing those misses. No measurement tests the barrier or the field."}, "notes": ["The polarisation by this route is the change from the reference, a non-polar structure halfway to the reversed crystal, on the one branch that the Berry phase follows over 7 points of a path from there to the crystal, which are interpolated and not relaxed. It is the charge that this route carries, and one that moves other atoms, or turns whole molecules, can give another size or the opposite sign.", "The reference was relaxed with its symmetry held, and is given with its own axes, origin and order of sites.", "The shifts of the crystal's sites run from the reference to the crystal, and are measured from the mean of the O atoms.", "The ideal field comes from the path's steepest slope of the energy against the polarisation, with the whole crystal turning over at once. Real crystals switch at far lower fields, by moving the walls between domains, if they don't break down first.", "The remaining notes are on the crystal's structure and ground state.", "The gap in r²SCAN is typically 20 to 30% too narrow, by our tests."], "caution": "Some of these results are doubtful; see the notes after them.", "structure": {"cell": {"a": 12.471, "b": 4.693, "c": 13.992, "beta": 93.49}, "sites": [["Ba", "2a", 0.0819, 0, 0.1108], ["Ba", "2a", 0.083, 0.9548, 0.6113], ["Ba", "2a", 0.356, 0.4677, 0.5308], ["Ba", "2a", 0.3568, 0.4557, 0.0328], ["Si", "2a", 0.1497, 0.0222, 0.3886], ["Si", "2a", 0.1506, 0.9312, 0.8884], ["Si", "2a", 0.2236, 0.4324, 0.7753], ["Si", "2a", 0.2239, 0.5289, 0.2758], ["Si", "2a", 0.4715, 0.5256, 0.812], ["Si", "2a", 0.4749, 0.5269, 0.3123], ["O", "2a", 0.0293, 0.9532, 0.4153], ["O", "2a", 0.0309, 0.0097, 0.9152], ["O", "2a", 0.1409, 0.6032, 0.8424], ["O", "2a", 0.1468, 0.356, 0.3474], ["O", "2a", 0.184, 0.8576, 0.2899], ["O", "2a", 0.1898, 0.1004, 0.7923], ["O", "2a", 0.213, 0.4495, 0.1659], ["O", "2a", 0.2135, 0.4991, 0.6644], ["O", "2a", 0.2352, 0.9541, 0.9787], ["O", "2a", 0.2347, 0.9819, 0.4778], ["O", "2a", 0.3429, 0.49, 0.8272], ["O", "2a", 0.3457, 0.497, 0.3252], ["O", "2a", 0.4649, 0.9469, 0.5887], ["O", "2a", 0.4657, 0.9445, 0.0901], ["O", "2a", 0.4962, 0.8587, 0.7855], ["O", "2a", 0.4987, 0.3593, 0.7136]], "relaxed_in": "r²SCAN", "starting_structure": "a calculated one from the Materials Project"}, "values": {"spontaneous_polarisation_μC_per_cm2": null, "switching_barrier_upper_bound_meV_per_atom": 105, "polar_well_depth_upper_bound_meV_per_atom": 42.4, "ideal_switching_field_upper_bound_MV_per_cm": 213, "polarisation_by_this_route_μC_per_cm2": 16.9, "its_components_along_the_axes_μC_per_cm2": {"b": 16.9}, "quanta_between_branches_μC_per_cm2": {"b": 9.2}, "shifts_along_the_polarisation_Å": {"Ba1": 0.12, "Ba2": 0.04, "Ba3": -0.13, "Ba4": 0.14, "Si1": 0.01, "Si2": 0.14, "Si3": 0.18, "Si4": 0.01, "Si5": 0.84, "Si6": -0.22, "O1": 0.03, "O2": 0.17, "O3": 0.19, "O4": -0.01, "O5": 0.0, "O6": 0.18, "O7": 0.04, "O8": 0.1, "O9": 0.06, "O10": 0.01, "O11": 0.33, "O12": -0.02, "O13": -0.2, "O14": 0.07, "O15": -0.63, "O16": -0.32}, "reference_band_gap_eV": 5.22, "reference_energy_above_the_crystal_meV_per_atom": 42.4, "reference_structure": {"space_group": "P2_1/c", "cell": {"a": 12.55, "b": 4.649, "c": 14.027, "beta": 93.66}, "sites": [["Ba", "4e", 0.082, 0.2364, 0.361], ["Ba", "4e", 0.3557, 0.715, 0.7851], ["Si", "4e", 0.1503, 0.1905, 0.6401], ["Si", "4e", 0.2236, 0.684, 0.5274], ["Si", "4e", 0.4709, 0.6368, 0.5669], ["O", "4e", 0.0305, 0.2374, 0.1657], ["O", "4e", 0.1478, 0.647, 0.1005], ["O", "4e", 0.184, 0.1481, 0.0407], ["O", "4e", 0.2115, 0.7319, 0.9181], ["O", "4e", 0.2344, 0.2313, 0.7296], ["O", "4e", 0.3452, 0.7098, 0.5767], ["O", "4e", 0.465, 0.2201, 0.8369], ["O", "4e", 0.4897, 0.217, 0.0415]]}}, "ground_state": {"method": "r²SCAN", "program": "dft", "energy_above_hull_meV_per_atom": 0, "magnetic_order": "none"}, "notes_on_the_results": {"notes": ["The polarisation is given as this route's and not as the crystal's, since the route carries so little charge for its barrier that a field is unlikely to drive it.", "The path has a hump, 47% of the way from the crystal to the reference. It may be far smaller or absent on a better path, and another route could be easier. Without the hump, the barrier would be the reference's own height.", "The path has a gap at every point that was calculated.", "Another reference, in space group P2_1/m, lies 183 meV per atom above the crystal. Its unrelaxed path's barrier is 183 meV per atom. It gives the same polarisation.", "Of three possible references that were found, DFT was given only the two that a learned potential, PET-OMat, chose after relaxing each itself. No value here is the potential's."]}, "run_times": {"this_property": ["The learned potential PET-OMat, screening of polarisation-switching paths (52 atoms, 3 paths): 47 s on 4 vCPUs (AMD EPYC).", "r²SCAN relaxation, 3 runs (52 atoms, 12 k-points): from 35 s (2 steps) to 5.1 min (16 steps) on 16 vCPUs, summing to 10 min.", "r²SCAN single point, 3 runs: from 8 s (26 atoms, 100 k-points) to 16 s (52 atoms, 60 k-points) on 16 vCPUs (AMD EPYC), summing to 38 s.", "r²SCAN single point with band energies, 4 runs: from 6 s (26 atoms, 24 k-points, bands at 22 k-points) to 32 s (52 atoms, 12 k-points, bands at 43 k-points) on 16 vCPUs (AMD EPYC), summing to 60 s.", "r²SCAN single point with band energies (26 atoms, 24 k-points, bands at 8 k-points): 10 s on 4 vCPUs (AMD EPYC).", "r²SCAN single point with Berry-phase polarisation, 15 runs (52 atoms): from 70 s to 4.7 min (both of those: 24 k-points) on 16 vCPUs, summing to 37 min.", "Together these used 13 vCPU-hours."]}}